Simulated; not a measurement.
{"formula": "C39H31NO4S", "space_group": "P1", "property": "refractive index and optical absorption", "method": {"name": "r²SCAN+rVV10 by independent particles, moved to HSE06's gap, without excitons, local fields, phonons or spin–orbit coupling", "program": "dft", "known_error": "In our tests on three crystals of molecules or rare-gas atoms the refractive index was 6 to 9% too high, partly because their relaxed cells are denser than the measured ones."}, "notes": ["Local fields, which are strong in a molecule or a molecular ion, would lower the index most along its bonds, and can halve the birefringence, though they hardly changed a carbonate's.", "The onsets rest on HSE06's gap, which is too narrow in such crystals, and leave out excitons, which lower a real edge and so take back much of that error, or reverse it. In our two tests, that gap lay 0.3 and 0.4 eV above the measured edge of absorption.", "Coordinates of k are in the reciprocal axes of the conventional cell.", "The remaining notes are on the crystal's structure and ground state.", "In a crystal of molecules, the gap in r²SCAN+rVV10 was typically 35 to 45% narrower than by G₀W₀ in our tests."], "caution": "Some of these results are doubtful; see the notes after them.", "structure": {"cell": {"a": 9.402, "b": 10.062, "c": 10.055, "alpha": 114.54, "beta": 115.58, "gamma": 94.39}, "sites": [["C", "1a", 0, 0, 0], ["C", "1a", 0.0071, 0.9284, 0.5964], ["C", "1a", 0.0258, 0.2177, 0.868], ["C", "1a", 0.0703, 0.5383, 0.4479], ["C", "1a", 0.0547, 0.3381, 0.8434], ["C", "1a", 0.0944, 0.6913, 0.5531], ["C", "1a", 0.1646, 0.1447, 0.8811], ["C", "1a", 0.2022, 0.3497, 0.8292], ["C", "1a", 0.2092, 0.929, 0.338], ["C", "1a", 0.2693, 0.8121, 0.3557], ["C", "1a", 0.2667, 0.2323, 0.844], ["C", "1a", 0.2682, 0.1657, 0.0613], ["C", "1a", 0.2749, 0.4504, 0.7985], ["C", "1a", 0.3159, 0.0559, 0.3684], ["C", "1a", 0.3706, 0.9312, 0.0215], ["C", "1a", 0.3989, 0.209, 0.8208], ["C", "1a", 0.4033, 0.0893, 0.0827], ["C", "1a", 0.4092, 0.4284, 0.7766], ["C", "1a", 0.4348, 0.8208, 0.4055], ["C", "1a", 0.4695, 0.3086, 0.7858], ["C", "1a", 0.4825, 0.0693, 0.4234], ["C", "1a", 0.4968, 0.6906, 0.4161], ["C", "1a", 0.5, 0.8682, 0.0534], ["C", "1a", 0.541, 0.9521, 0.4423], ["C", "1a", 0.568, 0.1823, 0.1775], ["C", "1a", 0.6636, 0.9624, 0.1485], ["C", "1a", 0.6977, 0.1199, 0.211], ["C", "1a", 0.7501, 0.6219, 0.7662], ["C", "1a", 0.793, 0.5411, 0.6461], ["C", "1a", 0.8116, 0.525, 0.23], ["C", "1a", 0.8074, 0.61, 0.9122], ["C", "1a", 0.8378, 0.6791, 0.3327], ["C", "1a", 0.861, 0.0492, 0.9077], ["C", "1a", 0.8792, 0.1531, 0.8603], ["C", "1a", 0.8933, 0.4496, 0.6724], ["C", "1a", 0.9292, 0.4553, 0.2865], ["C", "1a", 0.9059, 0.5169, 0.9378], ["C", "1a", 0.95, 0.4358, 0.8184], ["C", "1a", 0.9793, 0.7624, 0.4947], ["H", "1a", 0.0137, 0.9001, 0.9114], ["H", "1a", 0.0819, 0.9237, 0.3043], ["H", "1a", 0.1607, 0.4828, 0.4899], ["H", "1a", 0.2048, 0.7577, 0.6782], ["H", "1a", 0.1867, 0.7129, 0.3315], ["H", "1a", 0.2249, 0.5413, 0.7874], ["H", "1a", 0.2441, 0.8569, 0.9525], ["H", "1a", 0.3291, 0.2896, 0.1441], ["H", "1a", 0.4293, 0.6266, 0.4472], ["H", "1a", 0.4459, 0.1153, 0.8269], ["H", "1a", 0.4652, 0.502, 0.7471], ["H", "1a", 0.4813, 0.6085, 0.2936], ["H", "1a", 0.4728, 0.7457, 0.0079], ["H", "1a", 0.5649, 0.17, 0.45], ["H", "1a", 0.5716, 0.2924, 0.7641], ["H", "1a", 0.5948, 0.3057, 0.2288], ["H", "1a", 0.629, 0.7326, 0.5103], ["H", "1a", 0.6707, 0.9627, 0.4839], ["H", "1a", 0.6716, 0.6933, 0.7456], ["H", "1a", 0.7013, 0.4596, 0.1046], ["H", "1a", 0.7479, 0.5484, 0.5311], ["H", "1a", 0.7658, 0.9155, 0.1798], ["H", "1a", 0.7498, 0.7366, 0.2901], ["H", "1a", 0.7403, 0.0014, 0.8858], ["H", "1a", 0.7732, 0.1893, 0.8053], ["H", "1a", 0.7738, 0.6719, 0.0061], ["H", "1a", 0.8254, 0.1926, 0.2876], ["H", "1a", 0.9122, 0.3365, 0.2041], ["H", "1a", 0.9258, 0.3857, 0.5784], ["H", "1a", 0.951, 0.5077, 0.0515], ["H", "1a", 0.9695, 0.9631, 0.0748], ["O", "1a", 0.0952, 0.1961, 0.3477], ["O", "1a", 0.107, 0.9808, 0.7643], ["O", "1a", 0.3685, 0.3318, 0.4076], ["O", "1a", 0.9489, 0.0069, 0.5367], ["N", "1a", 0.1585, 0.1251, 0.1171], ["S", "1a", 0.2345, 0.1931, 0.3222]], "relaxed_in": "r²SCAN+rVV10", "starting_structure": "a measured one from the Crystallography Open Database"}, "values": {"refractive_index_at_long_wavelengths": 1.82, "electronic_permittivity": 3.3, "refractive_index_at_589_nm": 1.9, "refractive_index_at_589_nm_by_polarisation": {"nearly perpendicular to the ab plane": 1.71, "at 7° from a": 1.92, "at 11° from b": 2.04}, "birefringence_at_long_wavelengths": 0.258, "birefringence_at_589_nm": 0.332, "abbe_number": 11, "onset_of_direct_absorption_at_1_per_μm_eV": 3.28, "onset_above_band_gap_eV": 0.01, "onset_of_direct_absorption_at_10_per_μm_eV": 3.28, "direct_absorption_at_589_nm_per_μm": 0, "efficiency_of_an_ideal_solar_cell_0.5_μm_thick_by_direct_absorption_percent": 1.4}, "ground_state": {"method": "r²SCAN+rVV10", "program": "dft", "energy_above_hull_meV_per_atom": 208, "magnetic_order": "none"}, "notes_on_the_results": {"notes": ["Every transition is moved up by 0.67 eV, which makes the least direct gap 3.28 eV, as in HSE06. That is also its band gap, to within 0.02 eV.", "The transition across r²SCAN+rVV10's least direct gap, at the zone-boundary point k = (0, 0.5, 0), is allowed: its Kane energy 2|p|²/m is 1.16 eV, as a mean over polarisations.", "Some polarisation reaches 1 per μm at 3.28 eV, but from 3.66 to 4.00 eV none does, and only at 4.39 eV do they all. The first polarisation lies at 41° from b and the last nearly perpendicular to the ab plane, 84° apart. In between, the strongest absorption falls back to 0.00 per μm, at 3.78 eV.", "Up to 10 eV, the mean ε₂, smoothed by 0.1 eV, has peaks of 3.3 at 3.4 eV and 5.2 at 6.0 eV.", "A weaker band lies below the main absorption, and the onset at 1 per μm may be either's."]}, "run_times": {"this_property": ["HSE06 single point with band energies (76 atoms, 12 k-points, bands at 6 k-points): 77 s on 32 vCPUs (Intel Xeon).", "r²SCAN+rVV10 single point with independent-particle optics (76 atoms, 3×3×3 k-mesh, 292 bands, k·p interpolation between the k-points): 2.5 min on 16 vCPUs (Intel Xeon).", "r²SCAN+rVV10 single point with independent-particle optics (76 atoms, 3×3×3 k-mesh, 1 k-point for the optics, 106 empty bands): 98 s on 16 vCPUs (Intel Xeon).", "Together these used 1.8 vCPU-hours."]}}